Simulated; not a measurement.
{"formula": "Tl2Ag2USe4", "space_group": "C2/m", "property": "band gap", "method": {"name": "HSE06, without phonons or spin–orbit coupling", "program": "dft", "known_error": "We have no test on such magnets, and in our tests on four magnetic dioxides of actinides HSE06 missed the measured gap by 0.3 eV on average."}, "notes": ["The least direct gap is taken within one spin.", "Spin–orbit coupling, which is left out, splits a partly filled f shell, and may change this gap markedly.", "Coordinates of k are in the reciprocal axes of the conventional cell.", "The remaining notes are on the crystal's structure and ground state.", "A partly filled 5f shell has several states in r²SCAN, and a calculation can end in one that is up to 0.1 eV per atom above the lowest, with another gap and another ranking of the magnetic orders.", "The ground state's moments on uranium are the spins alone, without the orbital moments that spin–orbit coupling brings. The real moments on uranium, and their order, may be quite different, or they may vanish.", "r²SCAN puts the filled 5f levels of uranium too high and the empty ones too low, so the real gap may be much wider than r²SCAN's.", "r²SCAN+rVV10 can choose the wrong magnetic order, or give one to a crystal that really has none."], "caution": "Some of these results are doubtful; see the notes after them.", "structure": {"cell": {"a": 14.464, "b": 4.274, "c": 9.459, "beta": 127.14}, "sites": [["Tl", "4i", 0.3702, 0, 0.2917], ["Ag", "4i", 0.3076, 0, 0.6277], ["U", "2a", 0, 0, 0], ["Se", "4i", 0.0719, 0, 0.3539], ["Se", "4i", 0.3453, 0, 0.9383]], "relaxed_in": "r²SCAN+rVV10", "starting_structure": "a measured one from the Crystallography Open Database"}, "values": {"band_gap_eV": 1.6, "gap_type": "indirect", "valence_top_at": "Γ", "conduction_bottom_at": "zone-boundary point k = (1, 0, −0.5)", "least_direct_gap_eV": 1.64, "least_direct_gap_at": "zone-boundary point k = (1, 0, −0.5)", "band_gap_with_spin_orbit_eV": null}, "ground_state": {"method": "r²SCAN+rVV10", "program": "dft", "energy_above_hull_meV_per_atom": 0, "band_gap_eV": 0.6, "band_gap_with_spin_orbit_eV": 0.43, "magnetic_order": "ferromagnetic"}, "notes_on_the_results": {"notes": ["Both edges belong to the majority spin.", "HSE06's state is the lower of two that were found with the d or f orbitals filled differently, by 2 meV per atom.", "HSE06 with spin–orbit coupling isn't set up here for magnets. The change that the coupling makes in r²SCAN+rVV10 would leave a gap of 1.43 eV, but what it does to this partly filled shell there needn't hold in HSE06."]}, "run_times": {"this_property": ["HSE06 single point with band energies, 2 runs (9 atoms, 36 k-points, bands at 7 k-points, spin-polarised): 6.5 to 14 min each on 16 vCPUs (AMD EPYC).", "PBEsol+U single point, 3 runs (9 atoms, 16 k-points, spin-polarised): 12 to 94 s each on 4 vCPUs (AMD EPYC), summing to 2.4 min.", "PBEsol+U search for the lowest filling of the orbitals (9 atoms, 16 k-points, spin-polarised, light settings): 3.2 min on 4 vCPUs (AMD EPYC).", "Together these used 5.7 vCPU-hours."]}}